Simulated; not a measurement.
{"formula": "ZrFeRhIn", "space_group": "F-43m", "property": "a calculation that gave no result", "of": {"calculation": "small strains"}, "method": {"name": "small strains, for the crystal as relaxed in r²SCAN", "program": "The DFT code for the ground state"}, "notes": ["The remaining notes are on the crystal's structure and ground state.", "r²SCAN puts the magnetic metals Cr, Fe and Co too low in energy beside many of their compounds, so one that has been made can seem unstable, most of all where that element is among its competing phases.", "A non-collinear magnetic order, of which none was calculated, may be lower.", "r²SCAN can give a metal moments that are too large, or that the real one lacks, and can choose the wrong order."], "caution": "The crystal's structure or ground state is in some doubt; see the notes after the results.", "structure": {"cell": {"a": 6.441}, "sites": [["Zr", "4a", 0, 0, 0], ["Fe", "4c", 0.25, 0.25, 0.25], ["Rh", "4d", 0.75, 0.75, 0.75], ["In", "4b", 0.5, 0.5, 0.5]], "relaxed_in": "r²SCAN", "starting_structure": "a calculated one from the Open Quantum Materials Database"}, "ground_state": {"method": "r²SCAN", "program": "dft", "energy_above_hull_meV_per_atom": 142, "magnetic_order": "antiferromagnetic"}, "notes_on_the_results": {"notes": ["A strained cell's electrons did not reach self-consistency.", "The remaining notes are on the crystal's structure and ground state.", "In its magnetic order, a distortion strains the crystal by up to 1.1%, which is averaged out in the structure that is given."]}, "run_times": {"this_calculation": ["r²SCAN relaxation in a fixed cell for the elastic constants, 3 runs (8 atoms, 2,475 k-points, spin-polarised): from 65 s (1 step) to 34 min (5 steps) on 16 vCPUs (Intel Xeon), summing to 59 min.", "r²SCAN relaxation in a fixed cell for the elastic constants, 3 runs (8 atoms, 2,475 k-points, spin-polarised): from 85 s (3 steps) to 2.4 min (4 steps) on 16 vCPUs (Intel Xeon), summing to 5.3 min.", "r²SCAN relaxation in a fixed cell for the elastic constants, with its SCF unconverged, 5 runs (8 atoms, 2,475 k-points, spin-polarised): 7.3 to 58 min each on 16 vCPUs, summing to 2.1 h.", "Together these used 51 vCPU-hours."]}}